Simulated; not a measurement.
{"formula": "(NH4)3Ga2(PO4)3", "space_group": "C2/c", "property": "band gap under pressure", "method": {"name": "r²SCAN, from cells of slightly less and more volume with the shape and atoms relaxed, at 0 K", "program": "dft", "known_error": "In our tests of r²SCAN on nine mostly stiff crystals without moments, the gap's dE/d ln V was on average 1.0 eV from the measured one and its dE/dP 7 meV per GPa, though a soft crystal's error per GPa can be many times that."}, "notes": ["The remaining notes are on the crystal's structure and ground state.", "The gap in r²SCAN is typically 20 to 30% too narrow, by our tests."], "caution": "Some of these results are doubtful; see the notes after them.", "values": {"gap_slope_with_pressure_meV_per_GPa": 76.2, "gap_slope_with_log_volume_eV": -4.96, "least_direct_gap_slope_with_log_volume_eV": -4.96, "hydrostatic_bulk_modulus_GPa": 65.1}, "structure": {"cell": {"a": 13.373, "b": 10.222, "c": 9.063, "beta": 110.59}, "sites": [["N", "4e", 0, 0.0975, 0.25], ["N", "8f", 0.1112, 0.2047, 0.9605], ["H", "8f", 0.0415, 0.0347, 0.1998], ["H", "8f", 0.0322, 0.1758, 0.9351], ["H", "8f", 0.0527, 0.1548, 0.3335], ["H", "8f", 0.1125, 0.2568, 0.864], ["H", "8f", 0.1379, 0.2655, 0.0569], ["H", "8f", 0.1592, 0.1228, 0.978], ["Ga", "8f", 0.1669, 0.4249, 0.5781], ["P", "4e", 0, 0.505, 0.25], ["P", "8f", 0.2083, 0.1246, 0.6613], ["O", "8f", 0.0508, 0.4121, 0.3913], ["O", "8f", 0.0805, 0.404, 0.715], ["O", "8f", 0.0925, 0.1023, 0.6443], ["O", "8f", 0.2147, 0.4139, 0.1713], ["O", "8f", 0.2315, 0.0444, 0.5336], ["O", "8f", 0.2369, 0.2702, 0.6548]], "relaxed_in": "r²SCAN", "starting_structure": "a calculated one from the Materials Project"}, "ground_state": {"method": "r²SCAN", "program": "dft", "energy_above_hull_meV_per_atom": 0, "band_gap_eV": 5.03, "magnetic_order": "none"}, "notes_on_the_results": {"notes": ["With 2% less and more volume (steps of 0.02 in ln V), and the shape and atoms relaxed, the pressure changes by +1.37 and −1.23 GPa, which is a bulk modulus of 65.1 GPa. Each 1% of volume changes a by 0.45%, b by 0.47% and c by 0.13%, and the angles too.", "The r²SCAN gap changes by +99 meV when squeezed and by −99 meV when stretched, so dE/d ln V is −4.96 eV and dE/dP is 76.2 meV per GPa.", "The gap stays direct, so the least direct gap has nearly the same slope.", "Its elastic constants didn't settle whether the structure is mechanically stable, and these results are for it with its symmetry kept."]}, "run_times": {"this_property": ["r²SCAN relaxation in a fixed cell, 9 runs (64 atoms, 75 k-points): from 25 s (1 step) to 60 s (7 steps) on 16 vCPUs (AMD EPYC), summing to 6.2 min.", "r²SCAN single point with band energies, 3 runs (64 atoms, 18 k-points, bands at 40 k-points): 12 to 17 s each on 16 vCPUs (AMD EPYC), summing to 45 s.", "Together these used 1.8 vCPU-hours."]}}